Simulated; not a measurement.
{"formula": "ScMn2Ni9", "space_group": "P4/mmm", "property": "electric field gradients and quadrupole couplings", "method": {"name": "r²SCAN", "program": "our DFT code", "known_error": "In our tests on 74 crystals, none a known magnet or with a U, 83 quadrupole couplings lay typically 10% from the measured ones, but small ones can be far off, and in four salts with nearly degenerate d orbitals Fe's Mössbauer splittings were mostly 1.6 to 3 times too large."}, "notes": ["The gradients are for atoms at rest. Vzz is the tensor's principal value of largest size. A coupling is the size of eQVzz/h, for the isotope's tabulated quadrupole moment Q (Stone, IAEA, INDC(NDS)-0833, 2021). A site's number counts its element's sites in the structure's order.", "The gradient at Ni1, Ni2, Ni3 and Ni4 is less sure than the known error says. In our repeats of gradients over 0.3 × 10²¹ V/m² that passed our other checks, our DFT code's and VASP's sizes differed by over a quarter at 17 of 48 sites of Ni and 12 of 44 of Ir, against 4% of all others.", "The gradients are those of the magnetic state, whose order, uneven filling of the orbitals or slight distortion can give a site a gradient or an asymmetry that the structure's symmetry forbids. Where it makes a site's atoms differ, the largest is given. An NQR line leaves out the hyperfine field of that order, which would split it.", "The remaining notes are on the crystal's structure and ground state.", "r²SCAN can give a metal moments that are too large, or that the real one lacks, and can choose the wrong order."], "caution": "Some of these results are doubtful; see the notes after them.", "structure": {"cell": {"a": 3.595, "c": 10.758}, "sites": [["Sc", "1a", 0, 0, 0], ["Mn", "2g", 0, 0, 0.3386], ["Ni", "1c", 0.5, 0.5, 0], ["Ni", "2e", 0, 0.5, 0.5], ["Ni", "2h", 0.5, 0.5, 0.3367], ["Ni", "4i", 0, 0.5, 0.1763]], "relaxed_in": "r²SCAN", "starting_structure": "a calculated one from the Alexandria database"}, "values": {"sites": {"Sc": {"Vzz_1e21_V_per_m2": -0.05, "asymmetry": 0.0, "Vzz_axis": "along c", "isotope": "45Sc", "quadrupole_coupling_size_MHz": 0.268, "highest_NQR_line_MHz": 0.058}, "Mn": {"Vzz_1e21_V_per_m2": -0.37, "asymmetry": 0.0, "isotope": "55Mn", "quadrupole_coupling_size_MHz": 2.96, "highest_NQR_line_MHz": 0.888}, "Ni1": {"Vzz_1e21_V_per_m2": -2.92, "asymmetry": 0.0, "isotope": "61Ni", "quadrupole_coupling_size_MHz": 11.4, "highest_NQR_line_MHz": 5.71}, "Ni2": {"Vzz_1e21_V_per_m2": 1.05, "asymmetry": 0.48, "isotope": "61Ni", "quadrupole_coupling_size_MHz": 4.12, "highest_NQR_line_MHz": 2.14}, "Ni3": {"Vzz_1e21_V_per_m2": 1.35, "asymmetry": 0.0, "isotope": "61Ni", "quadrupole_coupling_size_MHz": 5.28, "highest_NQR_line_MHz": 2.64}, "Ni4": {"Vzz_1e21_V_per_m2": -0.55, "asymmetry": 0.43, "isotope": "61Ni", "quadrupole_coupling_size_MHz": 2.15, "highest_NQR_line_MHz": 1.11}}}, "ground_state": {"method": "r²SCAN", "program": "our DFT code", "energy_above_hull_meV_per_atom": 30, "magnetic_order": "ferromagnetic"}, "notes_on_the_results": {"notes": ["At Mn, Ni1, Ni2, Ni3 and Ni4, a coarser mesh of k-points may change the gradient by up to a quarter, or by 0.04 × 10²¹ V/m² where it is small."]}, "run_times": {"this_property": ["Our DFT code, r²SCAN single point with electric field gradients, 2 runs (12 atoms, spin-polarised): 47 s (588 k-points) and 90 s (1,296 k-points) on 16 vCPUs (AMD EPYC)."]}}